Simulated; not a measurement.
{"formula": "Sr3Ti2O5F4", "space_group": "I4/mmm", "property": "Bader charges", "method": {"name": "r²SCAN, with Bader's analysis of the density", "program": "our DFT code", "known_error": "In our tests on over 100 crystals, our DFT code's and VASP's mean charges of an element differed by 0.01 e in the median, and by about 0.3 e at most, in perchlorates, where our DFT code's match a calculation with all the electrons."}, "notes": ["Sites are numbered by element in the order of the structure's list, and are given only where an element's atoms differ by 0.05 e or more.", "A Bader charge is not an oxidation state: in a salt it's usually smaller, and in an alloy it also counts how the atoms share the space.", "Our own script averages the atoms' charges, and gives any maximum of the density on a bond between two like atoms of a non-metal or metalloid to those atoms.", "The remaining notes are on the crystal's structure and ground state.", "The gap in r²SCAN is typically 20 to 30% too narrow, by our tests."], "values": {"mean_charges_e": {"Sr": 1.69, "Ti": 2.36, "O": -1.3, "F": -0.82}, "charges_of_unlike_sites_e": {"Sr1": 1.63, "Sr2": 1.72}, "mean_basin_volumes_Å3": {"Sr": 15.9, "Ti": 6.7, "O": 13.1, "F": 12.2}}, "structure": {"cell": {"a": 3.889, "c": 23.201}, "sites": [["Sr", "2a", 0, 0, 0], ["Sr", "4e", 0, 0, 0.186], ["Ti", "4e", 0, 0, 0.4174], ["O", "2b", 0, 0, 0.5], ["O", "8g", 0, 0.5, 0.0846], ["F", "4d", 0, 0.5, 0.25], ["F", "4e", 0, 0, 0.3329]], "relaxed_in": "r²SCAN", "starting_structure": "a calculated one from the Open Quantum Materials Database"}, "ground_state": {"method": "r²SCAN", "program": "our DFT code", "energy_above_hull_meV_per_atom": 53, "magnetic_order": "none"}, "run_times": {"this_property": ["Our DFT code, r²SCAN single point with Bader charges (14 atoms, 256 k-points): 8 s on 4 vCPUs (AMD EPYC)."]}}